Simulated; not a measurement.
{"formula": "TiTe0.476Se1.524", "space_group": "P-3m1", "property": "random alloy", "of": {"alloy": "Ti(Te1-xSex)2", "x": 0.762}, "method": {"name": "r²SCAN+rVV10 on a special quasirandom cell of 63 atoms, at 0 K and without the entropy of mixing", "program": "The DFT code, and icet 4.0 for the arrangement", "known_error": "We have no test on such alloys, and in our tests on eight alloys of two metals, the mixing energy missed the measured or fitted one by 17 meV per atom on average, and by 48 in Cu–Au."}, "notes": ["Neither end member was found to have moments, and the cell was calculated without spin.", "The distances are means over each shared site's 3 nearest atoms.", "The formation energy is relative to ω-Ti (lower in r²SCAN+rVV10 than its usual form), trigonal Se and trigonal Te."], "values": {"mixing_energy_meV_per_atom": 7.3, "interaction_parameter_eV_per_shared_site": 0.06, "formation_energy_eV_per_atom": -1.184, "density_g_per_cm3": 5.38, "volume_Å3_per_atom": 23.54, "volume_above_vegards_law_percent": 1.3, "mean_nearest_neighbour_distances_Å": {"Ti–Te": 2.76, "Ti–Se": 2.55}}, "structure": {"cell": {"a": 3.597, "c": 6.305}, "sites": [["Ti", "1a", 0, 0, 0], [{"Te": 0.238, "Se": 0.762}, "2d", "1/3", "2/3", 0.2482]], "relaxed_in": "r²SCAN+rVV10", "starting_structure": "one between the relaxed TiTe2 and TiSe2, both begun in the structure of TiTe2, which is a measured one from the Crystallography Open Database"}, "ground_state": {"method": "r²SCAN+rVV10", "program": "dft", "energy_above_hull_meV_per_atom": 11}, "notes_on_the_results": {"notes": ["By a learned potential, TiSe2 would distort in this structure and gain 1 meV per atom. Its energy and volume leave that out, while the alloy's cell was free to distort, so the mixing energy may be too low, and the departure from Vegard's law may be the distortion's.", "Among measured and predicted phases the hull is of TiSe2 (P-3m1) and TiTeSe (P3m1), and lies 4 meV per atom below the end members in this structure, from which the mixing energy is taken.", "The mixing energy takes the end members on the cell's own k-points, and would be 7.1 meV per atom with them on their usual meshes. In our tests on small cells of metals, the k-points left errors of up to 4 meV per atom in the mixing energy.", "The structure is the supercell's average, in TiTe2's symmetry, and the atoms lie up to 0.24 Å from its sites. A learned potential took the relaxation's first steps, and DFT finished it."]}, "run_times": {"this_property": ["r²SCAN+rVV10 single point, 10 runs (3 atoms): from 5 s (576 k-points, light settings) to 39 s (1,680 k-points) on 4 vCPUs (AMD EPYC), summing to 2.1 min.", "r²SCAN+rVV10 single point (63 atoms, 80 k-points): 3.9 min on 16 vCPUs (AMD EPYC).", "r²SCAN+rVV10 relaxation, 5 runs: from 9 s (3 atoms, 576 k-points, spin-polarised, 6 steps) to 3.9 min (63 atoms, 36 k-points, 5 steps) on 16 vCPUs (AMD EPYC), summing to 4.7 min.", "r²SCAN+rVV10 relaxation (3 atoms, 648 k-points, 6 steps): 9 s on 4 vCPUs (AMD EPYC).", "r²SCAN+rVV10 single point with band energies, 3 runs (3 atoms): from 8 s (847 k-points, bands at 26 k-points) to 15 s (648 k-points, bands at 320 k-points) on 4 vCPUs (AMD EPYC), summing to 34 s.", "r²SCAN+rVV10 single point with band energies (3 atoms, 847 k-points, bands at 1,356 k-points): 9 s on 16 vCPUs (AMD EPYC).", "r²SCAN+rVV10 single point with density of states (3 atoms, 2,025 k-points): 15 s on 4 vCPUs (AMD EPYC).", "r²SCAN+rVV10+SOC single point with density of states (3 atoms, 2,025 k-points): 11 s on 16 vCPUs (AMD EPYC).", "The learned potential PET-MAD, first guess at the structure, which DFT may not use (3 atoms): 10 s on 4 vCPUs (Intel Xeon).", "The learned potential PET-MAD, relaxations of the shaken end members, with the choice of their supercell, 2 runs: 50 s (63 atoms) and 59 s (99 atoms) on 4 vCPUs (Intel Xeon).", "HSE06 single point with band energies, 2 runs (3 atoms, bands at 3 k-points): 26 s (196 k-points) and 38 s (288 k-points) on 16 vCPUs (AMD EPYC).", "icet and the learned potential PET-MAD, search for a special quasirandom structure, and its relaxation to start DFT from (63 atoms): 51 s on 4 vCPUs (Intel Xeon).", "Together these used 3.0 vCPU-hours.", "Of these, the runs added for a random alloy's supercell (methods run: r²SCAN+rVV10, a learned potential, HSE06) used 3.0 vCPU-hours.", "A calculation may also rest on runs that weren't added for it.", "Its runs, timed or not, include those on its pure end members."]}}